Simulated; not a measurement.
{"formula": "La3InC", "space_group": "Pm-3m", "property": "Bader charges", "method": {"name": "r²SCAN, with Bader's analysis of the density", "program": "our DFT code", "known_error": "In our tests on over 100 crystals, our DFT code's and VASP's mean charges of an element differed by 0.01 e in the median, and by about 0.3 e at most, in perchlorates, where our DFT code's match a calculation with all the electrons."}, "notes": ["A Bader charge is not an oxidation state: in a salt it's usually smaller, and in an alloy it also counts how the atoms share the space.", "Our own script averages the atoms' charges, and gives any maximum of the density on a bond between two like atoms of a non-metal or metalloid to those atoms.", "Electrons between the atoms, as in an electride, count as an atom's unless the density has a maximum there."], "structure": {"cell": {"a": 5.252}, "sites": [["La", "3c", 0, 0.5, 0.5], ["In", "1a", 0, 0, 0], ["C", "1b", 0.5, 0.5, 0.5]], "relaxed_in": "r²SCAN", "starting_structure": "a calculated one from the Materials Project"}, "values": {"mean_charges_e": {"La": 1.33, "In": -1.98, "C": -2.0}, "mean_basin_volumes_Å3": {"La": 25.9, "In": 48.9, "C": 18.4}}, "ground_state": {"method": "r²SCAN", "program": "our DFT code", "energy_above_hull_meV_per_atom": 5, "magnetic_order": "none"}, "run_times": {"this_property": ["Our DFT code, r²SCAN single point with Bader charges (5 atoms, 686 k-points): 5 s on 4 vCPUs (AMD EPYC)."]}}